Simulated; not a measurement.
{"formula": "Cs2AmF8", "space_group": "I4/mmm", "property": "magnetic ground state among collinear orders", "method": {"name": "r²SCAN", "program": "dft", "known_error": "On compounds of Ce, Yb and the actinides in our tests, it told rightly whether a magnet has a net moment or is an antiferromagnet in 29 of 41, and gave moments to 30 of 43 that have no magnetic order."}, "notes": ["The moments are spins alone, and a site's is that within a sphere whose radius is about 0.4 of its atom's shortest bond.", "The values with spin–orbit coupling rest on a further run, with no atom moved and the spins started along c. All the others leave it out.", "Nearly all the compounds of Am from which the hull is built are copies of like elements' compounds, so a missing competing phase is likelier than usual.", "A partly filled 5f shell has several states in r²SCAN, and a calculation can end in one that is up to 0.1 eV per atom above the lowest, with another gap and another ranking of the magnetic orders. In our tests against measurement, r²SCAN bound trivalent americium too weakly, by about 0.8 eV for each Am atom, and tetravalent by 0.4. So it can make americium divalent where it really isn't.", "The moments on americium are the spins alone, without the orbital moment, which opposes the spin and is usually as large or larger. The real moments on americium, and their order, may be quite different, or they may vanish.", "r²SCAN puts the filled 5f levels of americium too high and the empty ones too low, so the real gap may be much wider than r²SCAN's, as it was by 1.5 to 2 eV in our tests of three dioxides."], "caution": "Some of these results are doubtful; see the notes after them.", "structure": {"cell": {"a": 7.07, "c": 11.067}, "sites": [["Cs", "4d", 0, 0.5, 0.25], ["Am", "2a", 0, 0, 0], ["F", "16m", 0.1727, 0.1727, 0.1102]], "relaxed_in": "r²SCAN", "starting_structure": "a guess, made by putting other elements into another crystal's structure, with its cell estimated from like compounds, by learned potentials and a fit to DFT's volumes"}, "values": {"magnetic_order": "ferromagnetic", "kind_of_order_is_decided_in_this_method": false, "net_moment_μB_per_formula_unit": 3.0, "magnetisation_T": 0.13, "site_moments_μB": {"Am": 3.2, "F": -0.07}, "with_spin_orbit": {"sizes_of_spin_moments_μB": {"Am": 2.98}, "net_spin_moment_μB_per_formula_unit": 2.88}, "without_it_on_the_same_k_points": {"sizes_of_spin_moments_μB": {"Am": 3.2}, "net_spin_moment_μB_per_formula_unit": 3.0}, "list_of_orders": [{"order": "spins opposed in none of the Am–Am pairs at 7.07 Å and all at 7.46 Å", "energy_meV_per_magnetic_atom": 0.0}, {"order": "parallel spins", "energy_meV_per_magnetic_atom": 0}, {"order": "spins opposed in all of the Am–Am pairs at 7.07 Å and half at 7.46 Å", "energy_meV_per_magnetic_atom": 0.1}, {"order": "spins opposed in half of the Am–Am pairs at 7.07 Å and half at 7.46 Å", "energy_meV_per_magnetic_atom": 0.1}]}, "ground_state": {"method": "r²SCAN", "program": "dft", "energy_above_hull_meV_per_atom": 29}, "notes_on_the_results": {"notes": ["By their coarse meshes of k-points, the list's energies can be several meV off.", "The magnetic order is undecided, since the lowest states are too close to rank with confidence. One of them has opposed spins and no net moment, and the values are for another. The spins lie 7.1 Å or more apart and hardly couple, so they would be paramagnetic at all but the lowest temperatures.", "This is the lowest state found from four collinear starts. The list's distances and energies, per Am, are from rougher runs with fewer k-points, on the structure relaxed from parallel spins. With the full k-points, and relaxed only where that promised a gain, the best other state lies 0.2 meV per Am higher. The gap depends on the order: in r²SCAN and on the same k-points, another state, with opposed spins and no net moment, has a gap that is 0.08 eV wider."]}}